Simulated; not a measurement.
{"formula": "CaPu2Se4", "space_group": "I-42d", "property": "magnetic ground state among collinear orders", "method": {"name": "r²SCAN", "program": "dft", "known_error": "On compounds of Ce, Yb and the actinides in our tests, it told rightly whether a magnet has a net moment or is an antiferromagnet in 29 of 41, and gave moments to 30 of 43 that have no magnetic order."}, "notes": ["The moments are spins alone, and a site's is that within a sphere whose radius is about 0.4 of its atom's shortest bond.", "The values with spin–orbit coupling rest on a further run, with no atom moved and the spins started along c. All the others leave it out. A small change in an actinide's spin doesn't show that the coupling matters little.", "A partly filled 5f shell has several states in r²SCAN, and a calculation can end in one that is up to 0.1 eV per atom above the lowest, with another gap and another ranking of the magnetic orders.", "The moments on plutonium are the spins alone, without the orbital moment, which opposes the spin and is usually as large or larger. The real moments on plutonium, and their order, may be quite different, or they may vanish. With five 5f electrons plutonium's real moment is about 1 μB at most, and with six it is zero, so a larger spin here doesn't mean a larger real moment.", "r²SCAN puts the filled 5f levels of plutonium too high and the empty ones too low, so the real gap may be much wider than r²SCAN's.", "The ground state's two gaps alone don't show whether spin–orbit coupling has inverted the bands.", "With spin–orbit coupling a gap in r²SCAN is usually too narrow, unless the bands are inverted, so it needn't be nearer the real one than the gap without."], "caution": "Some of these results are doubtful; see the notes after them.", "values": {"magnetic_order": "ferromagnetic", "kind_of_order_is_decided_in_this_method": true, "net_moment_μB_per_formula_unit": 10.0, "magnetisation_T": 0.67, "site_moments_μB": {"Pu": 4.87, "Se": -0.08}, "with_spin_orbit": {"sizes_of_spin_moments_μB": {"Pu": 4.69}, "net_spin_moment_μB_per_formula_unit": 9.7}, "without_it_on_the_same_k_points": {"sizes_of_spin_moments_μB": {"Pu": 4.87}, "net_spin_moment_μB_per_formula_unit": 10.0}, "list_of_orders": [{"order": "parallel spins", "energy_meV_per_magnetic_atom": 0}, {"order": "spins opposed in 1/4 of the Pu–Pu pairs at 4.14 Å, half at 4.94 Å and 3/4 at 6.05 Å", "energy_meV_per_magnetic_atom": 11.4}, {"order": "spins opposed in half of the Pu–Pu pairs at 4.14 Å, none at 4.94 Å and half at 6.05 Å", "energy_meV_per_magnetic_atom": 19.7}, {"order": "spins opposed in half of the Pu–Pu pairs at 4.14 Å, all at 4.94 Å and half at 6.05 Å", "energy_meV_per_magnetic_atom": 19.8}, {"order": "spins opposed in all of the Pu–Pu pairs at 4.14 Å, none at 4.94 Å and all at 6.05 Å", "energy_meV_per_magnetic_atom": 26}]}, "structure": {"cell": {"a": 8.829, "c": 8.919}, "sites": [["Ca", "4a", 0, 0, 0], ["Pu", "8d", 0.3748, 0.25, 0.125], ["Se", "16e", 0.0746, 0.1773, 0.3055]], "relaxed_in": "r²SCAN", "starting_structure": "a calculated one from the Alexandria database"}, "ground_state": {"method": "r²SCAN", "program": "dft", "energy_above_hull_meV_per_atom": 13}, "notes_on_the_results": {"notes": ["By their coarse meshes of k-points, the list's energies can be several meV off.", "The pairs that Se bridges at over 140° are Pu–Se–Pu at 6.05 Å (161°).", "This is the lowest state found from seven collinear starts. The list's distances and energies, per Pu, are from rougher runs with fewer k-points, on the structure relaxed from parallel spins. With the full k-points, and relaxed only where that promised a gain, the best other state lies 11.4 meV per Pu higher. The list leaves out further states, from +25 up."]}}